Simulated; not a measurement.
{"step": "AlH(CH3)2Cl* → AlH(CH3)Cl* + CH3*", "face": "Al₃Ti(110)", "about": "Part of a network of reactions for the thermal atomic layer deposition of Al3Ti on itself. The slab was cut from the crystal at rev-vdW-DF2's lattice (a = 3.833, c = 8.610 Å), and is 8.1 Å thick, with its lowest 57% of atoms held and Al outermost. In rev-vdW-DF2 it had the lowest surface energy of 23 endings of 9 low-index faces that aren't polar, each in its smallest cell, at chemical potentials midway between those of the film's equilibria with its two neighbouring solids. In rev-vdW-DF2's tests of this slab with Cl, CO and an adatom, a finer k-mesh than the energies' moved an energy of adsorption by up to 0.03 eV (1.9%), a wider cell (where the site was the same) by 0.007 eV (0.5%), and more held layers by 0.07 eV (4.5%), where the percentages are of those energies' mean size.", "method": "Plane-wave PAW DFT in our DFT code. rev-vdW-DF2 made the structures and vibrations, from starts that learned potentials proposed, and r²SCAN+rVV10, optB88-vdW and RPBE are single points on those structures. optB88-vdW is close kin to rev-vdW-DF2, so their agreement shows little, and RPBE has no dispersion, so it binds large fragments too weakly. A star marks what is adsorbed. Each fragment is alone in its cell on a clean face, where a film that grows is crowded and rough. Energies are electronic, with no zero-point energy unless they say so. The slab is Al66Ti18, with its lowest 48 atoms held, in a cell of 1.40 nm² by 25 Å, with a dipole correction. Its k-mesh is 2×2 shifted for structures and 3×3 shifted for energies, which are extrapolated from a Gaussian smearing of 0.2 eV. Each energy had a search for lower electronic states. rev-vdW-DF2's also tested for a magnet, and the other methods have spin only where it found one. Wavenumbers are with the slab held still, so by the reduced mass the stretch of a bond to one of its atoms is too low, by up to about half where that atom is much the lighter. Reactants and products are each at their lowest found, and apart, from runs that aren't among those timed here. Atoms count as bonded within 1.22 times the sum of their covalent radii plus 0.1 Å, and hollows of different stacking aren't told apart.", "search": "The learned potential PET-MAD began 18 scans and 40 guesses with the bonds half made, and refined the lowest, which it also tried at 24 other places. Another learned potential climbed from 32 copies of the lowest tops. DFT tried 3 of the lowest paths, and a lower one may exist. Moves between sites and conformers are taken to be faster than the step. One calculator jumped between all these structures, which is the likely cause of any warning on its trajectory's energy.", "known_errors": ["Against 15 barriers of small molecules on Ru, Rh, Ir and NiAl, derived from measurements (three are those of functionals that match molecular beams, one of them RPBE), the mean absolute error was 0.41 eV (46% of the mean size) in rev-vdW-DF2, 0.50 (55%) in r²SCAN+rVV10, 0.35 (39%) in optB88-vdW and 0.16 (18%) in RPBE. On average rev-vdW-DF2 put the 7 from the gas 0.56 eV (77%) too low, the 5 splittings on the surface 0.29 eV (31%) too low and the 3 recombinations 0.28 eV (22%) too high. In rev-vdW-DF2, 29 differences between them of over 0.2 eV (0.87 on average) were 58% off, and 86% had the right sign. So rev-vdW-DF2 missed our pass mark (0.2 eV and 25%, with differences under 50% off and 85% right in sign). RPBE met it. Trends between faces are barely tested. No measured case had a halogen, a precursor or a large ligand, or was on Mo or a silicide.", "In all 26 whole reactions that were checked against tabulated enthalpies (of metal halides, carbonyls and RuO₄), all four methods put the way from the gaseous precursor to the film too far uphill, by a mean 1.6 to 1.9 eV a molecule (47% to 57% of the mean size). Their spread doesn't show this error, and how it's shared among the steps is unknown.", "A random 162 steps were searched again on PET-MAD alone, about three times as hard and from another seed. In rev-vdW-DF2 its top was over 0.1 eV lower (about 14% of a typical barrier) in 24, and that much higher in 11. Only 10 of the lower ones were converged saddles that lead to the products, and those were at most 0.5 eV lower.", "As a test of the program alone, VASP made r²SCAN+rVV10 single points on the same structures for 1099 steps of smaller fragments without spin. Its barriers differed from our DFT code's by a mean 0.004 eV (0.6% of their mean size), and by at most 0.03."], "outcome": "The top is a saddle that was converged on DFT's forces, with a negative curvature along its mode. DFT relaxations from its two sides gave the structures before and after it. Those could stop at 0.05 eV/Å, so either may be a shelf and no true minimum. The saddle's mode hardly changes the reacting Al–C distance, so it's mainly another motion, such as a turn, a slide or an approach to the slab.", "top_above_the_reactants_eV": {"rev-vdW-DF2": 0.26, "r²SCAN+rVV10": 0.3, "optB88-vdW": 0.3, "RPBE": 0.27, "range": "0.04 eV, 14% of their mean size (0.04 eV without RPBE)"}, "reaction_energy_eV": {"rev-vdW-DF2": -0.06, "r²SCAN+rVV10": 0.01, "optB88-vdW": -0.1, "RPBE": -0.29, "range": "0.30 eV, 261% of their mean size (0.11 eV without RPBE)", "signs": "too near zero to tell"}, "rates": {"about": "By transition-state theory, at kT/h over the highest in free energy of the top and the two sides, with no tunnelling, diffusion or count of equivalent paths. Where two fragments meet, a constant is per site, and is to be multiplied by both coverages. The adsorbate's atoms vibrate harmonically on a rigid slab, with imaginary modes and those under 50 cm⁻¹ raised to that, which understates the entropy of what is loosely bound.", "°C": [200, 300, 400], "forward": {"rev-vdW-DF2_zero_point_change_to_the_top_eV": -0.02, "rev-vdW-DF2_prefactor_over_the_top_at_300_°C_per_s": "1.9e+12", "log10_rate_constant_per_s": {"rev-vdW-DF2": [9.7, 10.2, 10.5], "r²SCAN+rVV10": [9.3, 9.8, 10.2], "optB88-vdW": [9.4, 9.9, 10.3], "RPBE": [9.6, 10.1, 10.4], "range": [0.4, 0.4, 0.3], "range_without_RPBE": [0.4, 0.4, 0.3]}}, "backward": {"rev-vdW-DF2_zero_point_change_to_the_top_eV": -0.01, "rev-vdW-DF2_prefactor_over_the_top_at_300_°C_per_s": "1.7e+11", "log10_rate_constant_per_s": {"rev-vdW-DF2": [7.9, 8.5, 8.9], "r²SCAN+rVV10": [8.2, 8.7, 9.1], "optB88-vdW": [7.2, 7.9, 8.4], "RPBE": [5.4, 6.4, 7.1], "range": [2.8, 2.3, 2.0], "range_without_RPBE": [1.0, 0.8, 0.7]}}}, "in_rev-vdW-DF2": {"apart": {"AlH(CH3)2Cl*": "Al to 2 Al and 1 Ti; C to 1 Al; Cl to 1 Al; H to 1 Al and 1 Ti", "AlH(CH3)Cl*": "Al to 4 Al and 1 Ti; Cl to 1 Al; H to 1 Al", "CH3*": "C to 1 Al"}, "along_the_path": {"before": {"eV_against_the_top_on_the_structures_mesh": -0.22, "parting_Al1–C2_Å": 1.97, "bonded": "Al to 2 Al and 1 Ti; C to 1 Al; Cl to 1 Al; H to 1 Al and 1 Ti"}, "top": {"eV_against_the_top_on_the_structures_mesh": 0.0, "parting_Al1–C2_Å": 2.06, "bonded": "Al to 2 Al and 1 Ti; Cl to 1 Al; H to 1 Al and 1 Ti"}, "after": {"eV_against_the_top_on_the_structures_mesh": -0.2, "parting_Al1–C2_Å": 3.37, "bonded": "Al to 2 Al and 1 Ti; C to 1 Al; Cl to 1 Al; H to 1 Al and 1 Ti"}}, "at_the_top": {"bonds_to_the_slab_Å": {"Al1–Al(s)": [2.75, 2.87], "Al1–Ti(s)": [2.86], "Cl10–Al(s)": [2.4], "H11–Ti(s)": [1.83], "H11–Al(s)": [1.93]}, "own_bonds_Å": {"Al1–C2": 2.06, "Al1–C6": 2.01, "Al1–Cl10": 2.45, "Al1–H11": 1.91}, "bader_charge_e": -1.31, "bader_charges_e": {"Al1": 1.9, "C2": -0.8, "C6": -0.7, "Cl10": -0.86}, "work_function_eV": {"clean": 4.3, "with_it": 4.32}, "d_band_centre_of_the_bonded_atoms_when_clean_eV": 1.23, "largest_move_of_a_slab_atom_Å": 0.16, "wavenumbers_cm-1": "56i 67 80 106 122 145 158 184 190 228 244 254 484 495 525 572 596 636 678 741 1169 1198 1369 1383 1385 1394 1395 2872 2891 2906 2966 2993 3002", "structure_Å": "Al1 0.00 0.00 1.56; C2 -0.18 1.82 2.50; H3 0.69 1.69 3.17; H4 -0.07 2.87 2.17; H5 -1.09 1.79 3.12; C6 -1.26 -1.14 2.64; H7 -2.31 -0.82 2.52; H8 -0.95 -0.90 3.68; H9 -1.22 -2.23 2.56; Cl10 1.96 -1.20 2.40; H11 1.40 0.60 0.40; Ti(s) 0.68 0.13 -1.22; Al(s) -0.72 -2.08 -0.08; Al(s) -0.73 2.33 0.05; Al(s) 2.06 -2.01 0.15; Al(s) 2.08 2.32 -0.12"}}, "run_times": ["a search for a fragment's poses with the learned potential PET-MAD (95 atoms): 455 s on 16 vCPUs (AMD EPYC).", "a search for a step's saddles with the learned potential PET-MAD (95 atoms): 1,416 s on 16 vCPUs (Intel Xeon).", "rev-vdW-DF2 search for a saddle and its ends in our DFT code, with the learned potential PET-MAD choosing the steps (95 atoms): 635 s on 16 vCPUs (AMD EPYC).", "rev-vdW-DF2 relaxation of a slab in our DFT code (84 atoms): 22 s on 16 vCPUs (AMD EPYC).", "rev-vdW-DF2 single point on a slab in our DFT code, with a search for lower electronic states, 3 runs (84 to 95 atoms): 16 to 2,391 s each on 16 vCPUs (AMD EPYC, Intel Xeon).", "r²SCAN+rVV10 single point on a slab in our DFT code, with a search for lower electronic states, 2 runs (84 to 95 atoms): 87 to 152 s each on 16 vCPUs (AMD EPYC).", "optB88-vdW single point on a slab in our DFT code, with a search for lower electronic states, 2 runs (84 to 95 atoms): 23 to 171 s each on 16 vCPUs (AMD EPYC, Intel Xeon).", "RPBE single point on a slab in our DFT code, with a search for lower electronic states, 2 runs (84 to 95 atoms): 21 to 52 s each on 16 vCPUs (AMD EPYC, Intel Xeon).", "searches for saddles and their ends with a learned potential, and not DFT (95 atoms): 27 s on one shared H100.", "rev-vdW-DF2 force constants of an adsorbate by finite differences in our DFT code, 2 runs (95 atoms): 656 to 1,007 s each on 16 vCPUs (Intel Xeon)."]}